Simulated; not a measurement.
{"formula": "Cu3In2GaSe6", "space_group": "C2", "property": "point defect", "of": {"defect": "Cu vacancy", "site": ["Cu", "2a", 0, 0, 0]}, "method": {"name": "HSE06 supercell at one k-point, with the atoms held where r²SCAN left them after a search in PBEsol, and corrected for its size", "program": "VASP 6.6.1, with our DFT code for the band gap and the permittivities, and pydefect 0.10.1 for the correction"}, "notes": ["A shallow level's depth isn't the hybrid's own, since the model takes its mass and permittivity from the study in r²SCAN.", "The remaining notes are on the crystal's structure and ground state.", "r²SCAN puts Cu's and Ag's filled d levels too high, so such a compound's gap is typically 0.6 to 1.1 eV too narrow, and can close."], "caution": "Some of these results are doubtful; see the notes after them.", "values": {"host_band_gap_eV": 0.95, "stable_charges": [0, -1], "transition_levels": [{"charges": "0/-1", "above_valence_band_eV": 0.04, "below_conduction_band_eV": 0.91, "kind": "shallow acceptor"}]}, "structure": {"cell": {"a": 8.107, "b": 11.491, "c": 12.828, "beta": 108.41}, "sites": [["Cu", "2a", 0, 0, 0], ["Cu", "2b", 0, 0.2508, 0.5], ["Cu", "4c", 0.1661, 0.502, 0.3288], ["Cu", "4c", 0.1717, 0.7517, 0.8412], ["In", "2a", 0, 0.501, 0], ["In", "2b", 0, 0.7516, 0.5], ["In", "4c", 0.1656, 1.0014, 0.3295], ["Ga", "4c", 0.1659, 0.2509, 0.8318], ["Se", "4c", 0.0745, 0.6287, 0.6802], ["Se", "4c", 0.0765, 0.8686, 0.1552], ["Se", "4c", 0.089, 0.3692, 0.1752], ["Se", "4c", 0.0968, 0.1321, 0.6652], ["Se", "4c", 0.2306, 0.3798, 0.4897], ["Se", "4c", 0.2326, 0.1303, -0.0034]], "relaxed_in": "r²SCAN", "starting_structure": "a calculated one from the Materials Project"}, "ground_state": {"method": "r²SCAN", "program": "our DFT code", "energy_above_hull_meV_per_atom": 4, "magnetic_order": "none"}, "notes_on_the_results": {"notes": ["Charges from +1 to −1 were calculated, in a supercell of 72 atoms whose images lie 11.5 Å apart. There, at one mean-value k-point, away from Γ, VASP relaxed eight defect structures with PBEsol, and then, with r²SCAN, the best at each charge that the defect held. A relaxation stops, often at its first step in the second functional, once it is predicted to gain under 4 meV more in the first or 8 meV in the second, and that gain is counted. One that runs out of steps may have up to 50 meV left. The size correction (after Kumagai and Oba) uses a static permittivity of 11.7 to 12.3 by axis, from our DFT code's perturbation theory with r²SCAN. That functional gives this crystal a direct gap of only 0.20 eV, so the permittivity is a rough one, from a coarse k-mesh that avoids the points of high symmetry. Of three sites it is on the one that is lowest at a charge of −1, by 0.02 and 0.03 eV in PBEsol. Its other charges were started only there, and on another site its levels may differ. Of the four sites that Cu has, only three were calculated.", "VASP then ran HSE06 on two of the defect's structures and on the perfect cell, with the atoms held. Those are the states that were stable in r²SCAN or might become so, and the hybrid hasn't tested any other charge. The valence-band top is the perfect cell's highest level, moved by r²SCAN's step from its k-point to the true top, and the gap of 1.0 eV is HSE06's by our DFT code.", "As the Fermi level rises through the gap, the defect's charge goes from 0 to −1. (0/−1) is shallow: no deeper state of its hole was found, and a hydrogen-like model with a calculated band mass of 0.46 free-electron masses binds it by roughly 0.043 eV. No positive state was found to be stable in the gap.", "Counting from the valence-band top, the study from r²SCAN's energies, in the same gap, has (0/−1) shallow, about 0.043 eV from the valence-band top by a hydrogen-like model.", "At a charge of −1, its 4 nearest Se (at first 2.42 Å away) move about 0.1 Å inwards.", "In HSE06 some of the charge is in a band at a charge of 0, so that state is left out.", "These further numbers aren't settled. A state at a charge of 0 isn't counted, since some of the charge is in a band. If it is counted, then by HSE06's own states, at 0 and −1, (0/−1) lies 0.11 eV above the valence-band top. The energy of so spread a hole depends on the cell. At its one k-point, the perfect crystal's highest filled level lies 0.09 eV below the valence-band top, and the hole gains up to 0.08 eV by exchange with itself."], "on_the_method": {"known_error": "This sort of defect wasn't checked systematically, but donors' levels deeper than 0.1 eV were 0.3 eV from measured ones on average, and anion vacancies' 0.5 eV."}}, "run_times": {"this_property": ["Our DFT code, r²SCAN single point (24 atoms, 18 k-points): 31 s on 4 vCPUs (AMD EPYC).", "Our DFT code, HSE06 single point, 2 runs (24 atoms, 30 k-points): 5.0 to 5.2 min each on 32 vCPUs (AMD EPYC).", "Our DFT code, HSE06 single point with band energies (24 atoms, 30 k-points, bands at 5 k-points): 8.4 min on 32 vCPUs (AMD EPYC).", "Our DFT code, r²SCAN single point with band energies (24 atoms, 45 k-points, bands at 4 k-points): 22 s on 16 vCPUs (AMD EPYC).", "Our DFT code, r²SCAN DFPT permittivity and Born charges with their ground state (24 atoms, 18 k-points): 20 min on 16 vCPUs (AMD EPYC).", "Our DFT code, r²SCAN DFPT Γ-point phonons with their ground state (24 atoms, 18 k-points): 3.8 min on 16 vCPUs (AMD EPYC).", "pydefect, finite-size charge corrections, 8 runs: 2 to 4 s each on 4 vCPUs (AMD EPYC), summing to 24 s.", "Its runs, timed or not, include those on the perfect crystal, and the semilocal search for the defect's structures."]}}